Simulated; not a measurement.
{"formula": "Rb2Mg2HF5", "space_group": "P4/mmm", "property": "Bader charges", "method": {"name": "r²SCAN, with Bader's analysis of the density", "program": "our DFT code", "known_error": "In our tests on over 100 crystals, our DFT code's and VASP's mean charges of an element differed by 0.01 e in the median, and by about 0.3 e at most, in perchlorates, where our DFT code's match a calculation with all the electrons."}, "notes": ["A Bader charge is not an oxidation state: in a salt it's usually smaller, and in an alloy it also counts how the atoms share the space.", "Our own script averages the atoms' charges, and gives any maximum of the density on a bond between two like atoms of a non-metal or metalloid to those atoms.", "The remaining notes are on the crystal's structure and ground state.", "The gap of a halide in r²SCAN is typically 25 to 35% too narrow, by our tests."], "values": {"mean_charges_e": {"Rb": 0.87, "Mg": 1.78, "H": -0.79, "F": -0.9}, "mean_basin_volumes_Å3": {"Rb": 21.3, "Mg": 4.9, "H": 12.1, "F": 14.0}}, "structure": {"cell": {"a": 5.753, "c": 4.063}, "sites": [["Rb", "2e", 0, 0.5, 0.5], ["Mg", "1a", 0, 0, 0], ["Mg", "1c", 0.5, 0.5, 0], ["H", "1b", 0, 0, 0.5], ["F", "1d", 0.5, 0.5, 0.5], ["F", "4j", 0.2503, 0.2503, 0]], "relaxed_in": "r²SCAN", "starting_structure": "a calculated one, made by putting other elements into a structure from the Materials Project or the Crystallography Open Database and relaxing it with the learned potential PET-OMat"}, "ground_state": {"method": "r²SCAN", "program": "our DFT code", "energy_above_hull_meV_per_atom": 10, "magnetic_order": "none"}, "run_times": {"this_property": ["Our DFT code, r²SCAN single point with Bader charges (10 atoms, 300 k-points): 8 s on 4 vCPUs (Intel Xeon)."]}}